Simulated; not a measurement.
{"formula": "NaHg2GaF8", "space_group": "P2/m", "property": "band gap", "method": {"name": "HSE06, without phonons or spin–orbit coupling, but for the values that name the coupling", "program": "dft", "known_error": "In our tests on 31 oxides and halides of Zn, Cd, Ga, In, Ge, Sn or Sb, HSE06's gap was nearly always narrower than the measured one, by 0.55 eV on average."}, "notes": ["The change that spin–orbit coupling makes to the gap is from HSE06 made self-consistent with it.", "Coordinates of k are in the reciprocal axes of the conventional cell."], "values": {"band_gap_eV": 3.87, "gap_type": "direct", "valence_top_at": "Γ", "conduction_bottom_at": "Γ", "least_direct_gap_eV": 3.87, "band_gap_with_spin_orbit_eV": 3.76, "least_direct_gap_with_spin_orbit_eV": 3.76}, "structure": {"cell": {"a": 4.994, "b": 6.937, "c": 5.034, "beta": 90.47}, "sites": [["Na", "1a", 0, 0, 0], ["Hg", "2l", 0.5, 0.2533, 0.5], ["Ga", "1b", 0, 0.5, 0], ["F", "2m", 0.2784, 0, 0.3299], ["F", "2n", 0.2492, 0.5, 0.2963], ["F", "4o", 0.1974, 0.2992, 0.8417]], "relaxed_in": "r²SCAN", "starting_structure": "a calculated one from the Alexandria database"}, "ground_state": {"method": "r²SCAN", "program": "dft", "energy_above_hull_meV_per_atom": 42, "band_gap_eV": 2.51, "band_gap_with_spin_orbit_eV": 2.4, "magnetic_order": "none"}, "notes_on_the_results": {"notes": ["The valence bands are as high at a point near k = (0.05, 0, 0.25), to within 0.01 eV."]}, "run_times": {"this_property": ["HSE06 single point with band energies, 2 runs (12 atoms): 12 s (24 k-points, bands at 1 k-point) and 16 s (60 k-points, bands at 7 k-points) on 16 vCPUs.", "HSE06+SOC single point with band energies (12 atoms, 24 k-points, bands at 1 k-point): 46 s on 16 vCPUs (Intel Xeon).", "Together these used 20 vCPU-minutes."]}}